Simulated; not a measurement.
{"formula": "LiSrMgAu2", "space_group": "I-4m2", "property": "optical response and colour of a metal", "method": {"name": "r²SCAN", "program": "dft", "known_error": "In our tests on 21 metals, its reflectance near 633 nm missed the measured one by 4 percentage points in the median, but by 19 to 28 in copper, TiN and AuAl₂, and in an earlier test by 38 in VN."}, "notes": ["The spectrum is that of independent particles, without local fields or spin–orbit coupling. The free electrons' damping isn't calculated, but taken as 0.1 eV. The transitions between bands are smeared by 0.1 eV, and their lifetimes, which would smooth peaks and dips, are left out.", "A reflectance is a flat surface's at normal incidence, and the colour is that of its mirror reflection in daylight. They and ε are means over polarisations. The film is free-standing and has that mean ε, and the sunlight is AM1.5G. The sphere is far smaller than the wavelength, and a value for a range is a mean over photon energy. The dip is the lowest clear local minimum from 390 to 750 nm, and its place is only rough.", "r²SCAN puts the filled d bands of Au too high, so any transitions from them begin too low, in a true metal by some tenths of an eV.", "The lowest plasmon is taken as the first energy at which ε₁ rises through zero with an ε₂ under 2, or under 5 if that zero is sharp. The strongest peak of energy loss can lie far higher."], "structure": {"cell": {"a": 4.227, "c": 12.683}, "sites": [["Li", "2a", 0, 0, 0], ["Sr", "2c", 0, 0.5, 0.25], ["Mg", "2b", 0, 0, 0.5], ["Au", "4f", 0, 0.5, 0.6379]], "relaxed_in": "r²SCAN", "starting_structure": "a calculated one from the Open Quantum Materials Database"}, "values": {"unscreened_plasma_energy_of_free_electrons_eV": 4.99, "least_unscreened_plasma_energy_over_polarisations_eV": 4.51, "polarisation_of_plasmon_and_onset": "along c", "lowest_plasmon_eV": 7.61, "interband_onset_eV": null, "reflectance_percent": {"450 nm": 61, "550 nm": 76, "633 nm": 71, "650 nm": 69}, "permittivity_at_633_nm": {"ε1": -12, "ε2": 14}, "dip_in_reflectance": {"wavelength_nm": 700, "reflectance_percent": 66}, "interband_ε2": {"0.5 eV": 77, "0.75 eV": 61, "1 eV": 24, "1.25 eV": 14, "1.5 eV": 13, "2 eV": 13, "3 eV": 4.0, "5 eV": 3.6}, "plasmonic_quality_−ε1/ε2_at_633_nm": 0.87, "colour_CIELAB": {"L*": 89, "a*": -6, "b*": 10, "C*": 12}, "sunlight_absorbed_by_an_opaque_piece_percent": 28, "daylight_through_a_10_nm_film_percent": 41, "width_of_hyperbolic_range_eV": 0.0, "absorption_of_a_small_sphere_in_water_um2_per_um3": {"400 to 700 nm": 38, "700 to 1350 nm": 5.6}, "mean_interband_ε2_from_800_to_2500_nm": 34}, "ground_state": {"method": "r²SCAN", "program": "dft", "energy_above_hull_meV_per_atom": 0, "magnetic_order": "none"}, "notes_on_the_results": {"notes": ["The free electrons' plasma energy is 4.99 eV (4.5 across c and 5.8 along c). The plasmon is given for light polarised along c, where the crystal conducts best. That polarisation's ε₁ first rises through zero at 5.29 eV, but with an ε₂ of 2.7 that is too damped to count as a plasmon. With such a loss a zero counts only if its width is under a fifth of its energy, and this one's width is 2.43 eV. The lowest zero that is sharp, or has little loss, is the plasmon at 7.61 eV. By axis, the lowest plasmons are: none under 8 eV (a zero at 3.89 eV is too damped) across c and 7.61 eV (a zero at 5.29 eV is too damped) along c.", "Up to 8 eV, the mean ε₂ of the transitions between bands has a local peak of 4.1 at 5.6 eV. For light polarised along c, the ε₂ of the transitions between bands is already over 1 at 0.3 eV, the lowest energy that is looked at, so no onset is given. A clear window, in which it stays under 1 just above the plasmon, is looked for only where the plasmon lies under 5 eV.", "At 633 nm, by axis, ε is −9.9 + 18i across c and −17 + 6.4i along c. Depending on the polarisation, it reflects 65% across c and 85% along c, a contrast of 20 points.", "Between 0.5 and 5 eV, a small sphere of it in water absorbs with its most prominent peak at 3.56 eV, where its cross-section for each volume is 96 μm² per μm³ and ε is −3.0 + 3.4i for the polarisation that absorbs most. The sphere's plasmon needs ε₁ near −3.5 and a small ε₂.", "From 3.90 eV to 5.28 eV, ε₁ is negative for one polarisation and positive for another, and that is the widest of several such stretches. But to count as hyperbolic it has to be larger in size than ε₂ in both, and no such range is 0.05 eV wide. Within that stretch it comes nearest at 4.28 eV, where ε is 1.5 + 3.4i across c and −1.4 + 2.8i along c."]}, "run_times": {"this_property": ["r²SCAN single point with independent-particle optics (5 atoms, 512 k-points, 71 bands, k·p interpolation between the k-points): 25 s on 4 vCPUs (AMD EPYC)."]}}